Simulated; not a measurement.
{"conductor": "TiN (rock salt)", "boundary": "Σ83 (735)[11-2] symmetric tilt boundary", "disorientation_deg": 42.7, "series": ["The resistance of grain boundaries in TiN (rock salt): symmetric tilt about [11-2]", "The resistance of the Σ83 (735)[11-2] symmetric tilt boundary in cubic conductors"], "method": "Landauer transmission at zero bias between two semi-infinite perfect crystals, from plane-wave PAW DFT in our DFT code, in r²SCAN, PBEsol and LAK (the meta-GGA of Lebeda, Aschebrock and Kümmel), all on one structure. The junction's potential comes from a slab of 209 atoms, with about 15 Å or more of each crystal, k-points that span 57 Å or more, Fermi–Dirac occupations at 300 K and no search for lower electronic states. Each crystal's potential comes from a bulk run of its own. The plane waves fade out smoothly around 510 eV in r²SCAN, 480 eV in PBEsol and 570 eV in LAK. The conductance per area, G, is averaged over the electrons' energies at 300 K, with the atoms at rest, and is summed over 341 inequivalent k-points in r²SCAN, which the program refined. With G₁ and G₂ the perfect crystals' ballistic conductances, the specific resistance is 1/G − (1/G₁ + 1/G₂)/2, a formula that takes the arriving electrons' directions to be randomised. 1 fΩ m² is 10⁻¹⁵ Ω m². In r²SCAN, PBEsol and LAK we left out the program's second self-consistent run, at 300 K and on refined k-points.", "structure_found_by": "The clean boundary is flat, ordered and at 0 K. 1,012 trials on interatomic potentials, ranked by the learned potential PET-MAD, proposed its forms, at the crystal's own composition. r²SCAN relaxed the best in a periodic bicrystal, whose boundaries are about 13 Å apart, and this is the lowest that ended soundly, or the simplest that ties with it. It was then set between two perfect crystals at r²SCAN's lattice, which were held at the offset of that bicrystal's grains, and r²SCAN relaxed the 19 Å between them again, in a slab with about 7 Å or more of each.", "tests": "On 15 ordered grain boundaries in 11 conductors, 25 Å of each crystal in the slab changed the resistance by at most 0.5%. Relaxing a region about 10 Å thicker around each of those boundaries changed its resistance by at most 2%. As a second code, SIESTA with TBtrans repeated 200 of our smaller ordered boundaries in PBEsol, on the same structures and by the same formula. Of those, 95 had a guest, and 183 were drawn at random. It gave no result on 2 more. Our DFT code's whole resistance differed from SIESTA's by a median 1.3%, and by at most 20%.", "lab_check": "We found no usable measurement of the resistance of a boundary or fault in such a compound. On elemental metals' clean boundaries this method missed its lab check, as in earlier studies, since real polycrystals resisted up to several times as much.", "doubts": ["Some of these results are doubtful; see the notes after them."], "results": {"r²SCAN": {"specific_resistance_fOhm_m2": 1.16, "conductance_per_fOhm_m2": 0.5159, "perfect_crystal's_ballistic_conductance_per_fOhm_m2": 1.29, "percent_of_channels_reflected": 60.1, "program's_estimate_of_the_k_sum's_error_in_the_conductance_percent": 0.6}, "PBEsol": {"specific_resistance_fOhm_m2": 1.15, "conductance_per_fOhm_m2": 0.5189, "perfect_crystal's_ballistic_conductance_per_fOhm_m2": 1.29, "percent_of_channels_reflected": 59.8, "program's_estimate_of_the_k_sum's_error_in_the_conductance_percent": 0.7}, "LAK": {"specific_resistance_fOhm_m2": 1.17, "conductance_per_fOhm_m2": 0.5143, "perfect_crystal's_ballistic_conductance_per_fOhm_m2": 1.29, "percent_of_channels_reflected": 60.3, "program's_estimate_of_the_k_sum's_error_in_the_conductance_percent": 0.6}}, "range_across_methods_as_percent_of_their_mean": 1.6, "resistivity_that_one_such_boundary_across_a_line_every_10_nm_would_add_uOhm_cm": {"r²SCAN": 11.6, "PBEsol": 11.5, "LAK": 11.7}, "copper_calculated_likewise": {"boundary": "Σ5 (210)[001] symmetric tilt boundary", "specific_resistance_fOhm_m2": {"r²SCAN": 0.142, "PBEsol": 0.14, "LAK": 0.146}, "this_boundary's_over_that": {"r²SCAN": 8.2, "PBEsol": 8.2, "LAK": 8.0}}, "the_boundary": {"about": "In r²SCAN, for the clean boundary in the periodic bicrystal. A bond joins unlike atoms within 2.64 Å. An atom is disturbed if its neighbours lie, as a root mean square, over a tenth of the shortest bond from their places in either grain.", "lattice_constants_A": [4.232, 4.232, 4.232], "energy_J_m2": 2.541, "excess_volume_A3_per_A2": 0.49, "repeat's_area_A2": 40.8, "the_boundary's_plane_is": "no mirror or glide plane", "disturbed_atoms_per_nm2": 58.8, "net_bonds_missing_per_nm2": 17.2, "shortest_distances_A": {"bicrystal": {"N–N": 2.37, "N–Ti": 1.94, "Ti–Ti": 2.63}, "bulk": {"N–N": 2.99, "N–Ti": 2.12, "Ti–Ti": 2.99}}}, "its_electrons": {"method": "r²SCAN", "percent_reflected_at_0.15_eV_below_the_Fermi_level_at_it_and_0.15_eV_above": [60, 60, 60], "least_and_most_Bader_charge_e": {"between_the_crystals": {"Ti": [1.49, 1.9], "N": [-1.85, -1.63]}, "in_the_lower_crystal": {"Ti": 1.83, "N": -1.83}}}, "structure": {"repeat_in_the_plane_A": [[5.1833, 0.0, 0.0], [-0.8639, 7.8704, 0.0]], "lower_crystal": {"fills_the_heights_below_A": 3.14, "vectors_A": [[5.1833, 0.0, 0.0], [-0.8639, 7.8704, 0.0], [2.5917, -1.4224, 0.4645]], "atoms_A": [["Ti", 3.535, 2.108, 2.792], ["N", 3.535, 3.246, 6.276]]}, "atoms_between_A": [["Ti", 0.948, 0.691, 3.245], ["N", 4.4, 3.915, 3.482], ["Ti", 2.676, 7.14, 3.716], ["N", 1.81, 2.488, 3.953], ["Ti", 0.081, 5.715, 4.199], ["N", 4.402, 1.066, 4.417], ["Ti", 2.669, 4.294, 4.643], ["N", 0.945, 7.517, 4.88], ["Ti", 0.072, 2.874, 5.104], ["N", 3.537, 6.096, 5.341], ["Ti", 2.665, 1.445, 5.581], ["N", 0.944, 4.67, 5.806], ["Ti", 0.082, 0.029, 6.044], ["N", 3.539, 3.246, 6.281], ["Ti", 1.823, 6.457, 6.506], ["N", 0.948, 1.822, 6.741], ["Ti", 4.408, 5.06, 6.951], ["N", 3.539, 0.404, 7.199], ["Ti", 1.8, 3.63, 7.409], ["N", 0.083, 6.849, 7.675], ["Ti", 4.417, 2.196, 7.916], ["N", 2.657, 5.44, 8.123], ["Ti", 1.828, 0.775, 8.37], ["N", 0.085, 4.012, 8.587], ["Ti", 3.515, 7.242, 8.839], ["N", 2.669, 2.577, 9.054], ["Ti", 0.917, 5.798, 9.363], ["N", 0.093, 1.16, 9.508], ["Ti", 3.529, 4.413, 9.712], ["N", 1.847, 7.575, 10.044], ["Ti", 0.91, 2.961, 10.246], ["N", 4.399, 6.172, 10.511], ["Ti", 3.601, 1.503, 10.745], ["N", 1.769, 4.779, 10.95], ["Ti", 0.971, 0.168, 11.041], ["N", 4.378, 3.365, 11.156], ["Ti", 2.788, 6.564, 11.615], ["N", 1.893, 1.828, 12.016], ["N", 4.468, 0.457, 12.294], ["Ti", 2.679, 3.624, 12.333], ["Ti", 0.069, 4.904, 12.348], ["N", 4.258, 3.295, 13.527], ["Ti", -0.089, 7.817, 13.659], ["N", 1.646, 4.628, 13.772], ["Ti", 3.482, 1.355, 13.825], ["N", 4.325, 6.111, 14.169], ["Ti", 0.701, 2.943, 14.545], ["N", 1.639, 7.587, 14.676], ["Ti", 3.398, 4.441, 14.897], ["N", -0.08, 1.092, 15.112], ["Ti", 0.864, 5.746, 15.307], ["N", 2.506, 2.516, 15.605], ["Ti", 3.33, 7.197, 15.784], ["N", -0.071, 3.964, 16.078], ["Ti", 1.62, 0.737, 16.315], ["N", 2.52, 5.383, 16.549], ["Ti", 4.216, 2.127, 16.726], ["N", -0.074, 6.806, 16.989], ["Ti", 1.656, 3.583, 17.255], ["N", 3.367, 0.353, 17.453], ["Ti", 4.256, 5.012, 17.673], ["N", 0.775, 1.785, 17.926], ["Ti", 1.669, 6.42, 18.152], ["N", 3.381, 3.199, 18.388], ["Ti", 4.238, 7.855, 18.634], ["N", 0.785, 4.629, 18.85], ["Ti", 2.504, 1.399, 19.076], ["N", 3.382, 6.044, 19.312], ["Ti", -0.083, 2.821, 19.544], ["N", 0.785, 7.47, 19.776], ["Ti", 2.504, 4.258, 20.028], ["N", 4.24, 1.02, 20.245], ["Ti", -0.081, 5.665, 20.467], ["N", 1.649, 2.443, 20.705], ["Ti", 2.51, 7.095, 20.943], ["N", 4.241, 3.868, 21.176], ["Ti", 0.787, 0.647, 21.418], ["N", 1.646, 5.294, 21.644], ["Ti", 3.383, 2.062, 21.86]], "upper_crystal": {"fills_the_heights_above_A": 21.984, "vectors_A": [[-5.1833, 0.0, 0.0], [0.8639, -7.8704, 0.0], [-2.5917, 1.4224, 0.4645]], "atoms_A": [["Ti", 0.784, 5.762, 15.364], ["N", 0.784, 4.624, 18.849]]}}, "notes_on_the_results": {"doubts": ["In the transmission's longer slab r²SCAN leaves a force of 0.12 eV/Å on a relaxed atom."]}, "run_times": ["r²SCAN relaxation between two leads, in our DFT code (139 atoms): 16 s on one H100.", "r²SCAN transmission in our DFT code (209 atoms): 136 s on one H100.", "PBEsol transmission in our DFT code (209 atoms): 131 s on one H100.", "LAK transmission in our DFT code (209 atoms): 171 s on one H100."]}